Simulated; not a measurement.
{"formula": "RbF", "space_group": "Fm-3m", "property": "sound speeds, the Debye temperature, and rough estimates of the thermal conductivity", "method": {"name": "Christoffel's equation for sound, starting from the crystal as relaxed in r²SCAN", "program": "dft", "run_in": "r²SCAN", "by_quantity": ["Debye temperature, longitudinal speed of sound, transverse speed of sound: r²SCAN, from the elastic constants"], "in_general": "The elastic constants, from strained cells in the ground state's own method, give the speeds and the Debye temperature. Cahill's model gives the conductivity of a glass, and Slack's formula a rough one for the crystal, with no scattering calculated and the anharmonicity guessed from Poisson's ratio. In our test on 51 measured crystals, with r²SCAN's elastic constants, Slack's was typically off by a factor of 2.6, either way. The ground state's own program gives the stresses. Our own scripts fit the elastic constants to them, and apply the published formulas."}, "structure": {"cell": {"a": 5.636}, "sites": [["Rb", "4a", 0, 0, 0], ["F", "4b", 0.5, 0.5, 0.5]], "relaxed_in": "r²SCAN", "starting_structure": "a measured one from the Crystallography Open Database"}, "values": {"longitudinal_sound_speed_of_a_polycrystal_in_km/s": 3.56, "shear_sound_speed_of_a_polycrystal_in_km/s": 1.91, "Debye_mean_of_the_sound_speeds_in_km/s": 2.08, "highest_sound_speed_in_any_direction_in_km/s": 4.09, "lowest_sound_speed_in_any_direction_in_km/s": 1.54, "acoustic_impedance_of_a_polycrystal_in_MRayl": 13.8, "Debye_temperature_from_the_elastic_constants_in_K": 219, "least_lattice_thermal_conductivity_at_300_K_by_Cahill's_model_in_W/(m_K)": 0.5, "lattice_thermal_conductivity_at_300_K_by_Slack's_formula_in_W/(m_K)": 3.3}, "notes_on_the_results": {"notes": ["Sound, from the elastic constants by the DFT code's r²SCAN: in a polycrystal 3.56 km/s lengthwise and 1.91 in shear, from a bulk modulus of 30.3 GPa, a shear modulus of 14.1 GPa and a density of 3.88 g/cm³. Its acoustic impedance is 13.8 MRayl.", "The three waves' speeds in km/s are 4.09, 1.54 and 1.54 along a. Over all directions they range from 1.54 to 4.09.", "Debye temperature: 219 K, from a mean speed of 2.08 km/s, which is over the single crystal's directions and weights the slowest waves most.", "Cahill's model gives 0.50 W/(m K) at 300 K for the conductivity that its lattice would have as a glass, which is roughly the least that it could have.", "Slack's formula gives 3.3 W/(m K) at 300 K, for 2 atoms in the primitive cell and a Grüneisen parameter of 1.76, which is only guessed from Poisson's ratio, 0.30. No scattering of phonons was calculated."]}, "run_times": {"this_calculation": ["r²SCAN relaxation in a fixed cell for the elastic constants, 2 runs (2 atoms, 432 k-points, 1 step): 2 s each on 4 vCPUs (Intel Xeon)."]}}